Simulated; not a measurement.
{"fragment": "H", "formula": "H", "covered_by": "CO*, 10 in the cell, or 9.0 a nm²", "face": "Mo(321)", "about": "Part of a network of reactions for the thermal atomic layer deposition of Mo on itself. The slab was cut from the crystal at rev-vdW-DF2's lattice (a = 3.149 Å), and is 8.2 Å thick, with its lowest 45% of atoms held. It has narrow (110) terraces, between close-packed steps. In rev-vdW-DF2's tests of this slab with Cl, CO and an adatom, a finer k-mesh than the energies' moved an energy of adsorption by up to 0.02 eV (0.9%), a wider cell (where the site was the same) by 0.010 eV (0.5%), and more held layers by 0.007 eV (0.4%), where the percentages are of those energies' mean size.", "method": "Plane-wave PAW DFT in our DFT code. rev-vdW-DF2 made the structures and vibrations, from starts that learned potentials proposed, and r²SCAN+rVV10, optB88-vdW and RPBE are single points on those structures. optB88-vdW is close kin to rev-vdW-DF2, so their agreement shows little. RPBE has no dispersion, so it binds large fragments too weakly, to the slab and to each other. A star marks what is adsorbed. Energies are electronic, with no zero-point energy unless they say so. PET-MAD ran with D3 dispersion. The slab is Mo66, with its lowest 30 atoms held, in a cell of 1.11 nm² by 25 Å, with a dipole correction. Its k-mesh is 2×2 shifted for structures and 3×3 for energies, which are extrapolated from a Gaussian smearing of 0.2 eV. Each energy had a search for lower electronic states. rev-vdW-DF2's also tested for a magnet, and the other methods have spin only where it found one. In a bond or a structure the slab's atoms are marked (s) and the layer's (l), and z is from the slab's highest atom under the layer alone. Atoms count as bonded within 1.22 times the sum of their covalent radii plus 0.1 Å, and hollows of different stacking aren't told apart. Wavenumbers are with the slab held still, so by the reduced mass the stretch of a bond to one of its atoms is too low, by up to about half where that atom is much the lighter. The layer is held still too, so the stretch of a heavy atom's bond to one of its light atoms can be several times too low. The layer's copies are spectators, and whatever the equation names is added to them. Every structure has that same count, which stay whole on the slab but are arranged anew, and its energy is taken against the layer alone, as its own search arranged it, which needn't be the lowest way. What is added can squeeze the spectators into the rest of a small cell, which can cost more than on a wide face at this coverage. Only a metal atom that is added, bare or in a complex, may bond to spectators, and not if one of its ligands is their like. Any other bond to one counts as another species, and so as another step. Whether such a layer would form, or last at a process's temperature, isn't tested here.", "the_layer_alone_in_rev-vdW-DF2": {"copies_by_their_bonds": {"C to 4 Mo; O to 1 Mo": 3, "C to 3 Mo; O to 2 Mo": 2, "C to 1 Mo": 2, "C to 2 Mo; O to 1 Mo": 1, "C to 3 Mo": 1, "C to 3 Mo; O to 1 Mo": 1}}, "known_errors": ["Against 9 binding energies of H, O and small molecules on Ru, Rh and Ir, derived from measurements, the mean absolute error was 0.33 eV (29% of the mean size) in rev-vdW-DF2, 0.49 (43%) in r²SCAN+rVV10, 0.33 (29%) in optB88-vdW and 0.29 (25%) in RPBE. In rev-vdW-DF2, all of them were too strong. RPBE's error is mostly that of NH₃ and two alkanes, which it binds too weakly or not at all. In rev-vdW-DF2, 7 differences between them of over 0.2 eV (0.61 on average) were 25% off, and 100% had the right sign. So rev-vdW-DF2 missed our pass mark (0.2 eV and 25%, with differences under 50% off and 85% right in sign). Trends between faces are barely tested. No measured case had a halogen, a precursor or a large ligand, or was on Mo or a compound.", "That check is of clean faces. Among spectators only two values were checked, water's binding among O on Ru and CO's barrier to burning among O on Rh (with 0.44 of a layer, against the measured 0.5), and the mean absolute error was 0.18 eV (20% of the mean size) in rev-vdW-DF2, 0.33 (37%) in r²SCAN+rVV10, 0.18 (21%) in optB88-vdW and 0.27 (30%) in RPBE. These are too few for a pass.", "A lower arrangement may exist. A fragment that is no step's reactant has seldom had such a start.", "Of 161 random states and tops on covered faces, a search twice as long from another seed found one lower by over 0.1 eV for 29 (18%), by 1.12 eV at most, and only a higher one for 25. It found one for 1 of the 2 that had none.", "In 14 random cases with no spin in the narrower cells, VASP's r²SCAN+rVV10 gave the saddles' heights over their two ends within 0.008 eV of this program's on average (1.0% of their mean size), and 0.04 eV at worst."], "search": "The learned potential PET-MAD relaxed 68 starts, and then 32 changes to the lowest. Some were set aside, as it bonded to a spectator (8 starts). Another learned potential relaxed the lowest again. DFT relaxed 5 of the proposed structures.", "reaction": "0.5 H2(g) → H*", "its_energy_eV": {"covered": {"rev-vdW-DF2": -0.41, "r²SCAN+rVV10": -0.46, "optB88-vdW": -0.4, "RPBE": -0.33, "range": "0.13 eV, 32% of their mean size (0.06 eV without RPBE)", "signs": "agree"}, "clean": {"rev-vdW-DF2": -0.77, "r²SCAN+rVV10": -0.9, "optB88-vdW": -0.75, "RPBE": -0.69}}, "rise_from_the_clean_face_eV": {"rev-vdW-DF2": 0.35, "r²SCAN+rVV10": 0.44, "optB88-vdW": 0.36, "RPBE": 0.36, "range": "0.09 eV, 24% of their mean size (0.09 eV without RPBE)", "signs": "agree"}, "in_rev-vdW-DF2": {"bonded": "H to 3 Mo", "bonded_on_the_clean_face": "H to 2 Mo", "bonds_to_the_slab_Å": {"H1–Mo(s)": [1.92, 1.96, 2.0]}, "bader_charge_e": -0.41, "work_function_eV": {"the_layer_alone": 5.98, "with_it": 5.97}, "wavenumbers_cm-1": "813 1035 1217", "to_the_nearest_spectators_Å": ["H1–C(l) 2.71", "H1–C(l) 2.89", "H1–C(l) 3.35"], "structure_Å": "H1 0.00 0.00 -0.37; Mo(s) -1.09 -0.70 -1.83; Mo(s) 1.90 -0.06 -0.96; Mo(s) -0.11 1.76 -1.11; C(l) -1.04 -1.94 1.21; C(l) 2.61 0.51 0.76; C(l) 0.46 2.90 1.25"}, "run_times": ["a search for a fragment's layers with the learned potential PET-MAD (110 atoms): 4,876 s on 16 vCPUs (AMD EPYC).", "anneals by molecular dynamics, and relaxations with a learned potential, and not DFT (86 atoms): 76 s on one shared H100.", "relaxations with a learned potential, and not DFT, 2 runs (86 to 87 atoms): 1 to 2 s each on one shared H100.", "rev-vdW-DF2 relaxation of a slab in our DFT code, 10 runs (86 to 87 atoms): 120 to 662 s each on 16 vCPUs (AMD EPYC, Intel Xeon).", "rev-vdW-DF2 single point on a slab in our DFT code, with a search for lower electronic states, 3 runs (86 to 87 atoms): 34 to 509 s each on 16 vCPUs (AMD EPYC, Intel Xeon).", "a search for a fragment's poses with the learned potential PET-MAD (67 atoms): 62 s on 16 vCPUs (AMD EPYC).", "a search for a fragment's poses among spectators with the learned potential PET-MAD (87 atoms): 440 s on 16 vCPUs (AMD EPYC).", "r²SCAN+rVV10 single point on a slab in our DFT code, with a search for lower electronic states, 2 runs (86 to 87 atoms): 179 to 206 s each on 16 vCPUs (AMD EPYC).", "optB88-vdW single point on a slab in our DFT code, with a search for lower electronic states, 2 runs (86 to 87 atoms): 91 to 155 s each on 16 vCPUs (AMD EPYC, Intel Xeon).", "RPBE single point on a slab in our DFT code, with a search for lower electronic states, 2 runs (86 to 87 atoms): 48 to 72 s each on 16 vCPUs (AMD EPYC).", "rev-vdW-DF2 force constants of an adsorbate by finite differences in our DFT code (87 atoms): 128 s on 16 vCPUs (Intel Xeon)."]}